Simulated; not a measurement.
{"formula": "Cs2SeCl4", "space_group": "I4/mmm", "property": "electric field gradients and quadrupole couplings", "method": {"name": "r²SCAN+rVV10", "program": "dft", "known_error": "In our tests on 74 crystals, 83 quadrupole couplings of various elements lay typically 10% from the measured ones, and within 25% four times in five, though small ones can be far off."}, "notes": ["The gradients are for atoms at rest. Vzz is the tensor's principal value of largest size. A coupling is the size of eQVzz/h, for the isotope's tabulated quadrupole moment Q (Stone, IAEA, INDC(NDS)-0833, 2021).", "The remaining notes are on the crystal's structure and ground state.", "The gap of a halide in r²SCAN+rVV10 is typically 25 to 35% too narrow, by our tests."], "values": {"sites": {"Cs": {"Vzz_1e21_V_per_m2": -4.27, "asymmetry": 0.0, "isotope": "133Cs", "quadrupole_coupling_size_MHz": 0.354, "highest_NQR_line_MHz": 0.076}, "Se": {"Vzz_1e21_V_per_m2": -108, "asymmetry": 0.0}, "Cl": {"Vzz_1e21_V_per_m2": 18.1, "asymmetry": 0.04, "Vzz_axis": "at right angles to c (towards a neighbouring Se)", "isotope": "35Cl", "quadrupole_coupling_size_MHz": 35.7, "highest_NQR_line_MHz": 17.9}}}, "structure": {"cell": {"a": 7.38, "c": 9.34}, "sites": [["Cs", "4d", 0, 0.5, 0.25], ["Se", "2a", 0, 0, 0], ["Cl", "8h", 0.2362, 0.2362, 0]], "relaxed_in": "r²SCAN+rVV10", "starting_structure": "a calculated one from the Alexandria database"}, "ground_state": {"method": "r²SCAN+rVV10", "program": "dft", "energy_above_hull_meV_per_atom": 58, "magnetic_order": "none"}, "notes_on_the_results": {"notes": ["Among the atoms of Cl, Vzz lies along 2 different directions.", "By Löwdin's projections, Cl's p orbital along the axis of Vzz holds 1.58 electrons, and the two across it 1.88 each on average. These counts move charge from anions to cations, so they compare only between sites with like neighbours, and to about 0.03 electron. In our tests such counts followed large changes of a gradient, but not always those of about 10%."]}, "run_times": {"this_property": ["r²SCAN+rVV10 single point with electric field gradients (7 atoms, 144 k-points): 17 s on 4 vCPUs (Intel Xeon).", "r²SCAN+rVV10 single point (7 atoms, 144 k-points): 19 s on 4 vCPUs (Intel Xeon).", "Together these used 2.4 vCPU-minutes."]}}